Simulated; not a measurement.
{"formula": "Rb2LiHgCl5", "space_group": "Cmc2_1", "property": "electric field gradients and quadrupole couplings", "method": {"name": "r²SCAN+rVV10", "program": "dft", "known_error": "These runs use's own PAW data, which differ from the ground state's."}, "notes": ["The gradients are for atoms at rest. Vzz is the tensor's principal value of largest size. A coupling is the size of eQVzz/h, for the isotope's tabulated quadrupole moment Q (Stone, IAEA, INDC(NDS)-0833, 2021). A site's number counts its element's sites in the structure's order.", "Spin–orbit coupling is left out, which can move the gradients at and beside Hg. In our tests it moved some heavy elements' by next to nothing, and Bi's in Bi₂Se₃ by over half.", "We haven't compared a gradient at Hg with measurement, so the known error doesn't cover it.", "The remaining notes are on the crystal's structure and ground state.", "The gap of a halide in r²SCAN+rVV10 is typically 25 to 35% too narrow, by our tests."], "caution": "Some of these results are doubtful; see the notes after them.", "values": {"sites": {"Rb1": {"Vzz_1e21_V_per_m2": -3.9, "asymmetry": 0.69, "isotope": "87Rb", "quadrupole_coupling_size_MHz": 12.6, "highest_NQR_line_MHz": 6.78}, "Rb2": {"Vzz_1e21_V_per_m2": 2.16, "asymmetry": 0.23, "isotope": "87Rb", "quadrupole_coupling_size_MHz": 6.98, "highest_NQR_line_MHz": 3.52}, "Li": {"Vzz_1e21_V_per_m2": -0.071, "asymmetry": 0.93, "isotope": "7Li", "quadrupole_coupling_size_MHz": 0.069, "highest_NQR_line_MHz": 0.039}, "Hg": {"Vzz_1e21_V_per_m2": -20.9, "asymmetry": 0.53, "Vzz_axis": "towards a neighbouring Cl", "isotope": "201Hg", "quadrupole_coupling_size_MHz": 195, "highest_NQR_line_MHz": 102}, "Cl1": {"Vzz_1e21_V_per_m2": 10.7, "asymmetry": 0.36, "isotope": "35Cl", "quadrupole_coupling_size_MHz": 21.0, "highest_NQR_line_MHz": 10.7}, "Cl2": {"Vzz_1e21_V_per_m2": -7.73, "asymmetry": 0.79, "isotope": "35Cl", "quadrupole_coupling_size_MHz": 15.3, "highest_NQR_line_MHz": 8.4}, "Cl3": {"Vzz_1e21_V_per_m2": -4.17, "asymmetry": 0.95, "isotope": "35Cl", "quadrupole_coupling_size_MHz": 8.23, "highest_NQR_line_MHz": 4.7}, "Cl4": {"Vzz_1e21_V_per_m2": 14.6, "asymmetry": 0.07, "isotope": "35Cl", "quadrupole_coupling_size_MHz": 28.8, "highest_NQR_line_MHz": 14.4}, "Cl5": {"Vzz_1e21_V_per_m2": 1.6, "asymmetry": 0.24, "isotope": "35Cl", "quadrupole_coupling_size_MHz": 3.17, "highest_NQR_line_MHz": 1.6}}}, "structure": {"cell": {"a": 4.24, "b": 18.206, "c": 12.884}, "sites": [["Rb", "4a", 0, 0.1108, 0], ["Rb", "4a", 0, 0.1296, 0.3833], ["Li", "4a", 0, 0.4337, 0.2518], ["Hg", "4a", 0, 0.2096, 0.6727], ["Cl", "4a", 0, 0.0675, 0.6613], ["Cl", "4a", 0, 0.2878, 0.0359], ["Cl", "4a", 0, 0.309, 0.319], ["Cl", "4a", 0, 0.3465, 0.6892], ["Cl", "4a", 0, 0.5004, 0.401]], "relaxed_in": "r²SCAN+rVV10", "starting_structure": "a calculated one from the Alexandria database"}, "ground_state": {"method": "r²SCAN+rVV10", "program": "dft", "energy_above_hull_meV_per_atom": 20, "magnetic_order": "none"}, "notes_on_the_results": {"notes": ["Where the asymmetry is near 1, Vzz's sign and axis say little."]}, "run_times": {"this_property": ["r²SCAN+rVV10 single point with electric field gradients (18 atoms, 80 k-points): 46 s on 4 vCPUs (Intel Xeon)."]}}